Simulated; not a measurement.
{"formula": "Cs2RbTaTe4", "space_group": "I-42m", "property": "Bader charges", "method": {"name": "r²SCAN+rVV10, with Bader's analysis of the density", "program": "our DFT code", "known_error": "In our tests on over 100 crystals, our DFT code's and VASP's mean charges of an element differed by 0.01 e in the median, and by about 0.3 e at most, in perchlorates, where our DFT code's match a calculation with all the electrons."}, "notes": ["A Bader charge is not an oxidation state: in a salt it's usually smaller, and in an alloy it also counts how the atoms share the space.", "Our own script averages the atoms' charges, and gives any maximum of the density on a bond between two like atoms of a non-metal or metalloid to those atoms.", "The values leave out spin–orbit coupling.", "The remaining notes are on the crystal's structure and ground state.", "The gap in r²SCAN+rVV10 is typically 20 to 30% too narrow, by our tests.", "With spin–orbit coupling a gap in r²SCAN+rVV10 is usually too narrow, so it needn't be nearer the real one than the gap without."], "structure": {"cell": {"a": 9.1, "c": 8.7}, "sites": [["Cs", "4c", 0, 0.5, 0], ["Rb", "2a", 0, 0, 0], ["Ta", "2b", 0, 0, 0.5], ["Te", "8i", 0.1664, 0.1664, 0.3261]], "relaxed_in": "r²SCAN+rVV10", "starting_structure": "a calculated one from the Open Quantum Materials Database"}, "values": {"mean_charges_e": {"Cs": 0.77, "Rb": 0.8, "Ta": 1.48, "Te": -0.96}, "mean_basin_volumes_Å3": {"Cs": 41.1, "Rb": 31.9, "Ta": 19.2, "Te": 56.7}}, "ground_state": {"method": "r²SCAN+rVV10", "program": "our DFT code", "energy_above_hull_meV_per_atom": 55, "magnetic_order": "none"}, "run_times": {"this_property": ["Our DFT code, r²SCAN+rVV10 single point with Bader charges (8 atoms, 5×5×5 k-mesh): 27 s on 4 vCPUs (Intel Xeon)."]}}